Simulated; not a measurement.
{"formula": "Lu3AlO6", "space_group": "Cmc2_1", "property": "Raman spectrum", "method": {"name": "harmonic modes at Γ, from force constants, Born charges and Raman tensors by perturbation theory in r²SCAN, with Placzek's formula for a powder's areas at 532 nm and 300 K, off resonance", "program": "The DFT code, with our own scripts for the modes, their symmetries and their areas", "known_error": "In our tests on 40 insulators, half of 110 measured Raman lines were met within 1.4%, and nine in ten within 7%; the line of largest area was the one that is measured strongest in 8 of 10 crystals (whose spectra we took from memory), and no efficiency was set against a measured one."}, "notes": ["Strongest means of largest area. Widths aren't calculated, and a narrow line may stand taller.", "Only a few kinds of bond are examined in naming a mode's motion, so it may also stretch others.", "The remaining notes are on the crystal's structure and ground state.", "The gap in r²SCAN is typically 20 to 30% too narrow, by our tests."], "caution": "Some of these results are doubtful; see the notes after them.", "values": {"lines_allowed_by_symmetry": 57, "strongest_line_cm-1": 621, "strongest_line_percent_of_area": 9, "strongest_line_efficiency_1e-9_per_cm_per_sr": 12, "total_efficiency_1e-9_per_cm_per_sr": 130, "lines": [{"frequency_cm-1": 76, "symmetry": "A2", "area_percent_of_strongest": "<1", "kinetic_energy_and_motion": "Lu 91%"}, {"frequency_cm-1": 98, "symmetry": "B1", "area_percent_of_strongest": 10, "kinetic_energy_and_motion": "Lu 97%"}, {"frequency_cm-1": 108, "symmetry": "B1", "area_percent_of_strongest": 5, "kinetic_energy_and_motion": "Lu 96%"}, {"frequency_cm-1": 109, "symmetry": "A1", "area_percent_of_strongest": 63, "kinetic_energy_and_motion": "Lu 93%"}, {"frequency_cm-1": 112, "symmetry": "B2", "area_percent_of_strongest": 14, "kinetic_energy_and_motion": "Lu 97%"}, {"frequency_cm-1": 115, "symmetry": "A2", "area_percent_of_strongest": "<1", "kinetic_energy_and_motion": "Lu 97%"}, {"frequency_cm-1": 126, "symmetry": "A1", "area_percent_of_strongest": 9, "kinetic_energy_and_motion": "Lu 99%"}, {"frequency_cm-1": 131, "symmetry": "A2", "area_percent_of_strongest": 2, "kinetic_energy_and_motion": "Lu 92%"}, {"frequency_cm-1": 131, "symmetry": "B2", "area_percent_of_strongest": "<1", "kinetic_energy_and_motion": "Lu 98%"}, {"frequency_cm-1": 142, "symmetry": "A1", "area_percent_of_strongest": 49, "kinetic_energy_and_motion": "Lu 88%"}, {"frequency_cm-1": 143, "symmetry": "A2", "area_percent_of_strongest": 13, "kinetic_energy_and_motion": "Lu 95%"}, {"frequency_cm-1": 173, "symmetry": "A1", "area_percent_of_strongest": 46, "kinetic_energy_and_motion": "O 83%; stretches Lu–O"}, {"frequency_cm-1": 175, "symmetry": "B2", "area_percent_of_strongest": 6, "kinetic_energy_and_motion": "Lu 87%"}, {"frequency_cm-1": 178, "symmetry": "B2", "area_percent_of_strongest": 5, "kinetic_energy_and_motion": "Lu 96%"}, {"frequency_cm-1": 183, "symmetry": "B1", "area_percent_of_strongest": 15, "kinetic_energy_and_motion": "Lu 71%, O 20%"}, {"frequency_cm-1": 210, "symmetry": "A1", "area_percent_of_strongest": 20, "kinetic_energy_and_motion": "Lu 93%"}, {"frequency_cm-1": 217, "symmetry": "A2", "area_percent_of_strongest": 17, "kinetic_energy_and_motion": "O 66%, Al 20%"}, {"frequency_cm-1": 237, "symmetry": "B1", "area_percent_of_strongest": 3, "kinetic_energy_and_motion": "Lu 42%, O 40%, Al 18%"}, {"frequency_cm-1": 242, "symmetry": "B2", "area_percent_of_strongest": 2, "kinetic_energy_and_motion": "O 54%, Al 26%, Lu 20%; shifts AlO₄ groups"}, {"frequency_cm-1": 255, "symmetry": "B1", "area_percent_of_strongest": 3, "kinetic_energy_and_motion": "O 97%; turns AlO₄ groups"}, {"frequency_cm-1": 262, "symmetry": "A1", "area_percent_of_strongest": 12, "kinetic_energy_and_motion": "O 65%, Al 23%"}, {"frequency_cm-1": 269, "symmetry": "A2", "area_percent_of_strongest": 35, "kinetic_energy_and_motion": "O 82%, Al 16%; turns AlO₄ groups"}, {"frequency_cm-1": 287, "symmetry": "A1", "area_percent_of_strongest": 10, "kinetic_energy_and_motion": "O 72%, Al 17%; stretches Lu–O"}, {"frequency_cm-1": 295, "symmetry": "B2", "area_percent_of_strongest": 2, "kinetic_energy_and_motion": "O 60%, Al 27%; shifts AlO₄ groups"}, {"frequency_cm-1": 320, "symmetry": "A2", "area_percent_of_strongest": 4, "kinetic_energy_and_motion": "O 91%; turns AlO₄ groups"}, {"frequency_cm-1": 334, "symmetry": "A1", "area_percent_of_strongest": 6, "kinetic_energy_and_motion": "O 81%; stretches Lu–O"}, {"frequency_cm-1": 338, "symmetry": "B1", "area_percent_of_strongest": 6, "kinetic_energy_and_motion": "O 94%; stretches Lu–O"}, {"frequency_cm-1": 361, "symmetry": "B2", "area_percent_of_strongest": 25, "kinetic_energy_and_motion": "O 93%; stretches Lu–O"}, {"frequency_cm-1": 368, "symmetry": "B1", "area_percent_of_strongest": 68, "kinetic_energy_and_motion": "O 96%; stretches Lu–O"}, {"frequency_cm-1": 377, "symmetry": "A2", "area_percent_of_strongest": 4, "kinetic_energy_and_motion": "O 97%; stretches Lu–O"}, {"frequency_cm-1": 378, "symmetry": "B2", "area_percent_of_strongest": 40, "kinetic_energy_and_motion": "O 97%; stretches Lu–O"}, {"frequency_cm-1": 378, "symmetry": "A1", "area_percent_of_strongest": 59, "kinetic_energy_and_motion": "O 98%; stretches Lu–O"}, {"frequency_cm-1": 387, "symmetry": "B1", "area_percent_of_strongest": 7, "kinetic_energy_and_motion": "O 98%; turns AlO₄ groups"}, {"frequency_cm-1": 395, "symmetry": "A2", "area_percent_of_strongest": 9, "kinetic_energy_and_motion": "O 99%; stretches Lu–O"}, {"frequency_cm-1": 406, "symmetry": "B1", "area_percent_of_strongest": 4, "kinetic_energy_and_motion": "O 84%, Al 15%; bends AlO₄ groups"}, {"frequency_cm-1": 408, "symmetry": "B2", "area_percent_of_strongest": 7, "kinetic_energy_and_motion": "O 76%, Al 23%; bends AlO₄ groups"}, {"frequency_cm-1": 411, "symmetry": "A1", "area_percent_of_strongest": 9, "kinetic_energy_and_motion": "O 86%; stretches Lu–O"}, {"frequency_cm-1": 429, "symmetry": "A2", "area_percent_of_strongest": 16, "kinetic_energy_and_motion": "O 90%; stretches Lu–O"}, {"frequency_cm-1": 444, "symmetry": "A1", "area_percent_of_strongest": 51, "kinetic_energy_and_motion": "O 97%; stretches Lu–O"}, {"frequency_cm-1": 452, "symmetry": "B1", "area_percent_of_strongest": 73, "kinetic_energy_and_motion": "O 96%; stretches Lu–O"}, {"frequency_cm-1": 468, "symmetry": "A2", "area_percent_of_strongest": 2, "kinetic_energy_and_motion": "O 93%; bends AlO₄ groups"}, {"frequency_cm-1": 470, "symmetry": "B2", "area_percent_of_strongest": 77, "kinetic_energy_and_motion": "O 99%; stretches Lu–O"}, {"frequency_cm-1": 493, "symmetry": "A1", "area_percent_of_strongest": 27, "kinetic_energy_and_motion": "O 73%, Al 27%; bends AlO₄ groups"}, {"frequency_cm-1": 515, "symmetry": "B2", "area_percent_of_strongest": 8, "kinetic_energy_and_motion": "O 82%, Al 15%; bends AlO₄ groups"}, {"frequency_cm-1": 551, "symmetry": "B1", "area_percent_of_strongest": 1, "kinetic_energy_and_motion": "O 84%; stretches Lu–O"}, {"frequency_cm-1": 558, "symmetry": "B2", "area_percent_of_strongest": 3, "kinetic_energy_and_motion": "O 94%; stretches Lu–O"}, {"frequency_cm-1": 595, "symmetry": "A1", "area_percent_of_strongest": 22, "kinetic_energy_and_motion": "O 98%; stretches Lu–O"}, {"frequency_cm-1": 621, "symmetry": "A2", "area_percent_of_strongest": 100, "kinetic_energy_and_motion": "O 98%; stretches Lu–O"}, {"frequency_cm-1": 650, "symmetry": "B2", "area_percent_of_strongest": 6, "kinetic_energy_and_motion": "O 93%; stretches Lu–O"}, {"frequency_cm-1": 677, "symmetry": "A1", "area_percent_of_strongest": 83, "kinetic_energy_and_motion": "O 94%; stretches Al–O"}, {"frequency_cm-1": 683, "symmetry": "B2", "area_percent_of_strongest": 11, "kinetic_energy_and_motion": "O 85%; stretches Al–O"}, {"frequency_cm-1": 690, "symmetry": "B1", "area_percent_of_strongest": 10, "kinetic_energy_and_motion": "O 71%, Al 29%; stretches Al–O antisymmetrically"}, {"frequency_cm-1": 697, "symmetry": "B2", "area_percent_of_strongest": 8, "kinetic_energy_and_motion": "O 72%, Al 28%; stretches Al–O antisymmetrically"}, {"frequency_cm-1": 713, "symmetry": "A1", "area_percent_of_strongest": 8, "kinetic_energy_and_motion": "O 61%, Al 39%; stretches Al–O antisymmetrically"}, {"frequency_cm-1": 725, "symmetry": "A2", "area_percent_of_strongest": 17, "kinetic_energy_and_motion": "O 64%, Al 36%; stretches Al–O antisymmetrically"}, {"frequency_cm-1": 747, "symmetry": "A1", "area_percent_of_strongest": 8, "kinetic_energy_and_motion": "O 60%, Al 40%; stretches Al–O antisymmetrically"}, {"frequency_cm-1": 768, "symmetry": "B2", "area_percent_of_strongest": 2, "kinetic_energy_and_motion": "O 65%, Al 35%; stretches Al–O antisymmetrically"}], "optical_modes_by_where_symmetry_allows_them": {"Raman": "13A2", "Raman and infrared": "16A1 + 12B1 + 16B2"}, "mean_electronic_permittivity": 3.78}, "structure": {"cell": {"a": 8.642, "b": 10.806, "c": 5.269}, "sites": [["Lu", "4a", 0, 0.1023, 0], ["Lu", "8b", 0.192, 0.3947, 0.0486], ["Al", "4a", 0, 0.3049, 0.5818], ["O", "4a", 0, 0.2852, 0.2499], ["O", "4a", 0, 0.4572, 0.7091], ["O", "8b", 0.1553, 0.2367, 0.7508], ["O", "8b", 0.1609, 0.0178, 0.2749]], "relaxed_in": "r²SCAN", "starting_structure": "a calculated one from the Materials Project"}, "ground_state": {"method": "r²SCAN", "program": "dft", "energy_above_hull_meV_per_atom": 30, "magnetic_order": "none"}, "notes_on_the_results": {"notes": ["The line at 677 cm⁻¹ is 83% as strong as the strongest, so a small error could make them change places.", "In the vibration at 621 cm⁻¹, with the largest move of an atom taken as 0.1 Å, the first-order changes of length include −0.03 to +0.03 Å for Al–O (1.76 to 1.78 Å long) and −0.08 to +0.08 Å for Lu–O (2.14 to 2.53 Å long, and changing most at 2.14).", "For the three strongest lines, the sites with at least 15% of the kinetic energy are: O4 (93%) in the A2 line at 621 cm⁻¹; O1 (41%), O3 (29%) and O2 (24%) in the A1 line at 677 cm⁻¹; O4 (95%) in the B2 line at 470 cm⁻¹. An element's sites are numbered in the structure's order.", "Polar modes are given at their transverse frequencies, with only the Raman area that is scattered within about 15 cm⁻¹ of those. Their longitudinal and oblique waves scatter at other frequencies, up to 808 cm⁻¹, and are left out of the lines, the total and the shares.", "A separate calculation of its harmonic spectrum, by frozen waves, found no imaginary mode at its own wavevectors."]}, "run_times": {"this_property": ["r²SCAN DFPT Γ-point phonons, permittivity and Born charges with their ground state (20 atoms, 48 k-points, further k-points of its own for the field's response): 64 s on 16 vCPUs (AMD EPYC).", "r²SCAN DFPT Raman tensors and χ⁽²⁾ with their ground state (20 atoms, 3×3×3 k-mesh, 80-point k-mesh for the density and further k-points of its own for the field's response): 86 s on 16 vCPUs (AMD EPYC).", "Together these used 40 vCPU-minutes."]}}